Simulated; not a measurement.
{"formula": "InSiTe", "space_group": "R-3m", "property": "self-trapping of a carrier as a small polaron", "of": {"carrier": "hole"}, "method": {"name": "r²SCAN+rVV10 supercell at one k-point, searched from several distortions in PBEsol, with the carrier's self-interaction avoided by taking its energy from an orbital of the distorted, neutral cell and its forces from a run with a twentieth of it", "program": "VASP 6.6.1, with our DFT code for the permittivities", "known_error": "In 34 cases in oxides and halides, of which only three were free holes, it agreed with measurement on whether a carrier traps itself."}, "notes": ["A starting distortion around a single atom was calculated for Te, In and Si.", "The values leave out spin–orbit coupling.", "The remaining notes are on the crystal's structure and ground state.", "Without spin–orbit coupling, a narrow gap in r²SCAN+rVV10 of a compound of Sb, Te, Hg or Tl can be too wide as well as too narrow.", "With spin–orbit coupling a gap in r²SCAN+rVV10 is usually too narrow, so it needn't be nearer the real one than the gap without."], "caution": "The crystal's structure or ground state is in some doubt; see the notes after the results.", "values": {"trapping_energy_eV": 0.0}, "structure": {"cell": {"a": 4.104, "c": 36.788}, "sites": [["In", "6c", 0, 0, 0.2463], ["Si", "6c", 0, 0, 0.1761], ["Te", "6c", 0, 0, 0.3799]], "relaxed_in": "r²SCAN+rVV10", "starting_structure": "a guess, made by putting other elements into a structure that a learned potential had relaxed, and scaling its cell"}, "ground_state": {"method": "r²SCAN+rVV10", "program": "our DFT code", "energy_above_hull_meV_per_atom": 100, "magnetic_order": "none"}, "notes_on_the_results": {"notes": ["The supercell has 48 atoms, and its images lie 10.9 Å apart. In that cell, at one mean-value k-point, away from Γ, VASP relaxed six starting distortions with PBEsol, in which none bound the hole, and then the likeliest of them with r²SCAN+rVV10. In r²SCAN+rVV10, at that k-point, the undistorted cell's highest filled orbital is 50% on Te, 32% on In and 18% on Si, counting only what lies within spheres about the atoms.", "No self-trapped hole was found. From the likeliest starting structure it spread too far to count as localised in both functionals, even when the forces that it exerts on the atoms were artificially increased. So the trapping energy is given as 0. A large polaron, wider than the cell, isn't ruled out.", "The remaining notes are on the crystal's structure and ground state.", "The crystal's relaxation moved far from the starting structure."]}, "run_times": {"this_property": ["Our DFT code, r²SCAN single point, 2 runs (6 atoms): 5 s (256 k-points) and 7 s (64 k-points) on 4 vCPUs (AMD EPYC).", "Our DFT code, r²SCAN single point with band energies, 2 runs (6 atoms, 128 k-points): 5 s (bands at 3 k-points) and 8 s (bands at 89 k-points) on 4 vCPUs (AMD EPYC).", "Our DFT code, r²SCAN DFPT Γ-point phonons, permittivity and Born charges with their ground state (6 atoms, 256 k-points, further k-points of its own for the field's response): 70 s on 16 vCPUs (AMD EPYC)."]}}